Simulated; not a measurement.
{"title": "The residual resistivity of Ta (bcc) with Zr on sites of Ta, 3.0 for each 100 of all its sites", "composition, at.%": {"Ta": 97.0, "Zr": 3.0}, "the perfect crystal": "Ta (bcc), Im-3m (229)", "series": ["The residual resistivity of Ta (bcc) with Zr on sites of Ta", "The residual resistivity of Ta (bcc) with defects, about 3 for each 100 of all the crystal's sites", "The residual resistivity of metals with Zr on sites of the host, about 3 for each 100 of all the crystal's sites"], "method": "The Kubo–Greenwood formula, summed by our own script on the levels and velocities of plane-wave PAW DFT in VASP 6.6.1, in r²SCAN, PBEsol and LDA, all on structures that PBEsol relaxed at 400 eV on 2×2×2 k-points. Each method has one self-consistent run on each cell, on 8 other inequivalent k-points, at 400 eV, with a Gaussian smearing of 0.1 eV and the PBE PAW datasets Zr_sv and Ta. The runs have no spin, and no moments were tried. A periodic cell conducts perfectly by itself, so each one's conductivity, as a mean over directions, was summed with an added scattering rate η of 0.1 to 0.5 eV (a Lorentzian's half width), and fitted to 1/(ρ + aη) + cη. The result is the cells' mean ρ, and the extrapolation is our own. The atoms are at rest, so it leaves out phonons, as well as grain boundaries, surfaces, spin–orbit coupling and localisation beyond the cell.", "structures found by": "Three supercells of different shapes each had 200 Ta sites. In each, 6 random Ta atoms were replaced by Zr. Each cell was shaken and relaxed on the learned potential PET-MAD, and PBEsol then relaxed its atoms and its cell. The disorder is frozen in, and wasn't annealed. We didn't calculate whether the crystal would hold so much, or would hold it in this form, so a real film may instead have other defects, clusters or a second phase.", "our tests": "We compared about 680 of our results with about 3 defects for each 100 sites, in PBEsol, with the dilute limit by another method and program, which they needn't match exactly. In hosts with ample carriers, about 530 defects with no spin gave a median of 0.99 times that limit, with four fifths between 0.78 and 1.22 times, and all between 0.3 and 2.5. Another 70 weak scatterers, whose limit is under 5 µΩ·cm, gave 0.8 to 2.3 times, and 34 that were run with spin 0.2 to 1.9. In semimetals and other hosts with few carriers, 46 gave 0.1 to 3.3 times. That leaves out the cases that we call unresolved and ten whose guests lay in another place, and no larger amount was compared. The functionals share these errors, so their spread is no bound on them.", "lab check": "This method narrowly passed its lab check on crystals. r²SCAN (or PBEsol, for three with moments) was off by a factor of 1.32 on average, where our limit for passing is 1.35, against the measured residual resistivities of 21 crystals with 2 to 26% of vacancies or solutes. It gave 0.6 to 1.3 times the measured value, but 3.5 times for one nitride whose perfect crystal is unstable. It put in the right order all ten pairs that differ only in amount, and whose measured values differ by over 20%. None had interstitials or exchanged atoms, and none was of NiAl, TiN, Ru, Mo, Rh or Ir.", "doubts": ["Spin–orbit coupling, which these values lack, raised the resistivity of a lone defect of their sort by 19% in our other runs."], "results": {"r²SCAN": {"the residual resistivity, in µΩ·cm": 3.0, "the same from each cell alone, µΩ·cm": [3.0, 3.1, 2.9], "the same from η of 0.2 to 0.6 eV, µΩ·cm": 3.2, "the same for the perfect crystal, which should give zero, µΩ·cm": 0.0, "states at the Fermi level, per eV and atom": 1.2, "the perfect crystal's states there": 1.2}, "PBEsol": {"the residual resistivity, in µΩ·cm": 2.7, "the same from each cell alone, µΩ·cm": [2.7, 3.0, 2.5], "the same from η of 0.2 to 0.6 eV, µΩ·cm": 2.9, "the same for the perfect crystal, which should give zero, µΩ·cm": 0.0, "states at the Fermi level, per eV and atom": 1.3, "the perfect crystal's states there": 1.3}, "LDA": {"the residual resistivity, in µΩ·cm": 2.6, "the same from each cell alone, µΩ·cm": [2.6, 2.8, 2.4], "the same from η of 0.2 to 0.6 eV, µΩ·cm": 2.7, "the same for the perfect crystal, which should give zero, µΩ·cm": 0.0, "states at the Fermi level, per eV and atom": 1.3, "the perfect crystal's states there": 1.3}}, "the methods' range, as % of their mean": 14, "the resistivity over the number of defects for each 100 of all the sites, µΩ·cm": {"r²SCAN": 1.0, "PBEsol": 0.9, "LDA": 0.87}, "each element's rough share of the states at the Fermi level within the atoms' spheres, in r²SCAN, %": {"Ta": 98, "Zr": 2}, "the relaxed cells, in PBEsol": {"density, g/cm³": 16.8, "the perfect crystal's density, g/cm³": 17.1, "swelling over the perfect crystal with as many sites, % by volume (unsure by 0.5 points or more)": 0.6, "the largest principal strain of any cell against the perfect crystal, at equal volumes, % (unsure by up to 2 points)": 0.4, "rms move of the atoms from their sites, Å": 0.03, "shortest and typical distance from an atom of the first element to the nearest of the second, Å": {"Zr–Zr": [2.91, 4.73], "Zr–Ta": [2.86, 2.88], "Ta–Ta": [2.74, 2.82]}}, "the first cell": {"vectors, Å": [[-3.281, -6.563, -13.109], [3.267, -13.129, 6.559], [-14.753, -1.654, 4.919]], "atoms, Å": [["Zr", -8.2, -11.5, -4.91], ["Zr", -9.85, -16.42, 0.01], ["Zr", -4.92, -11.49, 1.64], ["Zr", -13.12, -6.57, 3.28], ["Zr", -9.87, -3.32, 3.3], ["Zr", -8.17, -1.63, 1.62], ["Ta", -9.89, -19.66, -3.24], ["Ta", -8.21, -18.05, -4.91], ["Ta", -6.56, -16.42, -6.55], ["Ta", -6.52, -19.66, -3.25], ["Ta", -4.91, -18.05, -4.91], ["Ta", -3.28, -16.41, -6.55], ["Ta", -1.65, -14.77, -8.19], ["Ta", -1.65, -18.05, -4.91], ["Ta", -14.77, -14.78, -4.9], ["Ta", -13.12, -13.15, -6.54], ["Ta", -14.77, -18.07, -1.63], ["Ta", -13.14, -16.42, -3.27], ["Ta", -11.49, -14.79, -4.91], ["Ta", -9.87, -13.18, -6.57], ["Ta", -8.19, -11.5, -8.19], ["Ta", -6.56, -9.85, -9.83], ["Ta", -4.93, -8.21, -11.46], ["Ta", -13.14, -19.7, 0.02], ["Ta", -11.53, -18.09, -1.66], ["Ta", -9.85, -16.42, -3.28], ["Ta", -8.2, -14.79, -4.91], ["Ta", -6.53, -13.17, -6.58], ["Ta", -4.92, -11.49, -8.19], ["Ta", -3.29, -9.85, -9.82], ["Ta", -8.17, -18.08, -1.66], ["Ta", -6.56, -16.42, -3.28], ["Ta", -4.91, -14.78, -4.91], ["Ta", -3.28, -13.13, -6.55], ["Ta", -1.65, -11.49, -8.19], ["Ta", -4.92, -18.05, -1.63], ["Ta", -3.28, -16.41, -3.28], ["Ta", -1.65, -14.77, -4.91], ["Ta", -0.02, -16.41, -3.27], ["Ta", -16.41, -9.85, -6.53], ["Ta", -14.8, -8.19, -8.15], ["Ta", -14.76, -11.5, -4.9], ["Ta", -13.12, -9.85, -6.54], ["Ta", -11.45, -8.17, -8.16], ["Ta", -14.77, -14.78, -1.63], ["Ta", -13.14, -13.14, -3.27], ["Ta", -11.49, -11.5, -4.91], ["Ta", -9.87, -9.82, -6.58], ["Ta", -8.19, -8.21, -8.19], ["Ta", -6.55, -6.57, -9.83], ["Ta", -13.14, -16.42, 0.01], ["Ta", -11.53, -14.76, -1.66], ["Ta", -9.88, -13.17, -3.24], ["Ta", -6.53, -9.82, -6.57], ["Ta", -4.92, -8.2, -8.19], ["Ta", -3.29, -6.57, -9.83], ["Ta", -11.52, -18.09, 1.68], ["Ta", -8.18, -14.76, -1.67], ["Ta", -6.52, -13.17, -3.25], ["Ta", -4.92, -11.49, -4.91], ["Ta", -3.28, -9.85, -6.55], ["Ta", -1.65, -8.21, -8.19], ["Ta", -8.18, -18.09, 1.69], ["Ta", -6.56, -16.42, 0.01], ["Ta", -4.91, -14.78, -1.63], ["Ta", -3.28, -13.13, -3.27], ["Ta", -1.65, -11.49, -4.91], ["Ta", -3.29, -16.42, 0.01], ["Ta", -1.65, -14.77, -1.64], ["Ta", -0.02, -13.12, -3.28], ["Ta", -0.01, -16.41, 0.01], ["Ta", -14.77, -8.21, -4.9], ["Ta", -13.12, -6.57, -6.54], ["Ta", -14.77, -11.5, -1.64], ["Ta", -13.13, -9.86, -3.27], ["Ta", -11.48, -8.21, -4.91], ["Ta", -9.83, -6.56, -6.54], ["Ta", -13.13, -13.13, 0.0], ["Ta", -11.49, -11.5, -1.64], ["Ta", -9.87, -9.83, -3.25], ["Ta", -8.19, -8.21, -4.91], ["Ta", -6.55, -6.57, -6.55], ["Ta", -4.92, -4.92, -8.19], ["Ta", -13.14, -16.42, 3.29], ["Ta", -11.52, -14.74, 1.67], ["Ta", -9.85, -13.13, 0.01], ["Ta", -8.2, -11.49, -1.63], ["Ta", -6.53, -9.82, -3.25], ["Ta", -4.91, -8.2, -4.92], ["Ta", -3.28, -6.56, -6.55], ["Ta", -9.86, -16.41, 3.28], ["Ta", -8.18, -14.75, 1.68], ["Ta", -6.59, -13.16, -0.02], ["Ta", -4.91, -11.49, -1.64], ["Ta", -3.28, -9.85, -3.28], ["Ta", -1.65, -8.21, -4.92], ["Ta", -6.56, -16.42, 3.28], ["Ta", -4.92, -14.78, 1.65], ["Ta", -3.25, -13.16, -0.02], ["Ta", -1.64, -11.49, -1.64], ["Ta", -0.01, -9.85, -3.28], ["Ta", -1.64, -14.78, 1.64], ["Ta", -0.01, -13.13, 0.0], ["Ta", 1.62, -14.76, 1.64], ["Ta", -16.41, -6.58, -3.27], ["Ta", -14.76, -8.22, -1.64], ["Ta", -13.12, -6.57, -3.28], ["Ta", -13.12, -9.86, 0.0], ["Ta", -11.49, -8.22, -1.64], ["Ta", -9.83, -6.58, -3.28], ["Ta", -8.19, -4.93, -4.91], ["Ta", -13.13, -13.13, 3.28], ["Ta", -11.49, -11.49, 1.64], ["Ta", -9.84, -9.86, -0.01], ["Ta", -8.2, -8.21, -1.65], ["Ta", -6.55, -6.56, -3.28], ["Ta", -4.92, -4.92, -4.92], ["Ta", -11.5, -14.77, 4.91], ["Ta", -9.85, -13.13, 3.28], ["Ta", -8.21, -11.49, 1.64], ["Ta", -6.59, -9.82, -0.03], ["Ta", -4.91, -8.2, -1.64], ["Ta", -3.28, -6.56, -3.28], ["Ta", -1.65, -4.92, -4.92], ["Ta", -9.86, -16.41, 6.54], ["Ta", -8.22, -14.78, 4.92], ["Ta", -6.59, -13.16, 3.31], ["Ta", -3.25, -9.82, -0.03], ["Ta", -1.64, -8.2, -1.64], ["Ta", -4.92, -14.78, 4.92], ["Ta", -3.25, -13.17, 3.31], ["Ta", -1.64, -11.49, 1.64], ["Ta", 0.0, -9.85, 0.0], ["Ta", -1.63, -14.78, 4.92], ["Ta", 0.0, -13.13, 3.28], ["Ta", 1.63, -11.49, 1.64], ["Ta", -14.76, -4.93, -1.64], ["Ta", -14.79, -8.25, 1.61], ["Ta", -13.13, -6.58, -0.01], ["Ta", -11.49, -4.94, -1.65], ["Ta", -13.12, -9.86, 3.28], ["Ta", -11.45, -8.25, 1.61], ["Ta", -9.83, -6.58, -0.01], ["Ta", -8.19, -4.93, -1.64], ["Ta", -6.55, -3.29, -3.28], ["Ta", -11.49, -11.49, 4.92], ["Ta", -9.84, -9.85, 3.28], ["Ta", -8.2, -8.21, 1.64], ["Ta", -6.55, -6.58, -0.01], ["Ta", -4.91, -4.93, -1.65], ["Ta", -3.27, -3.28, -3.28], ["Ta", -11.49, -14.78, 8.19], ["Ta", -9.86, -13.13, 6.55], ["Ta", -8.22, -11.48, 4.92], ["Ta", -6.59, -9.82, 3.3], ["Ta", -4.92, -8.21, 1.64], ["Ta", -3.28, -6.57, 0.01], ["Ta", -1.64, -4.92, -1.64], ["Ta", -8.25, -14.75, 8.16], ["Ta", -6.6, -13.1, 6.53], ["Ta", -4.92, -11.49, 4.92], ["Ta", -3.25, -9.82, 3.31], ["Ta", -1.64, -8.21, 1.65], ["Ta", -0.04, -6.59, 0.03], ["Ta", -3.25, -13.1, 6.52], ["Ta", -1.63, -11.49, 4.92], ["Ta", 0.0, -9.85, 3.28], ["Ta", 0.0, -13.13, 6.56], ["Ta", 1.63, -11.49, 4.92], ["Ta", -14.79, -4.9, 1.6], ["Ta", -11.49, -4.94, 1.55], ["Ta", -9.86, -3.32, -0.04], ["Ta", -13.12, -9.86, 6.56], ["Ta", -11.45, -8.25, 4.95], ["Ta", -9.84, -6.58, 3.28], ["Ta", -8.17, -4.97, 1.6], ["Ta", -6.51, -3.32, -0.03], ["Ta", -11.5, -11.5, 8.2], ["Ta", -9.85, -9.86, 6.57], ["Ta", -8.21, -8.22, 4.93], ["Ta", -6.56, -6.58, 3.28], ["Ta", -4.91, -4.94, 1.64], ["Ta", -3.27, -3.29, 0.0], ["Ta", -1.64, -1.64, -1.64], ["Ta", -9.87, -13.14, 9.84], ["Ta", -8.22, -11.49, 8.2], ["Ta", -6.57, -9.86, 6.56], ["Ta", -4.92, -8.21, 4.92], ["Ta", -3.28, -6.57, 3.28], ["Ta", -1.64, -4.93, 1.65], ["Ta", -0.04, -3.25, 0.03], ["Ta", -1.63, -8.21, 4.92], ["Ta", 0.0, -6.56, 3.28], ["Ta", -13.13, -3.29, 3.28], ["Ta", -13.13, -6.58, 6.57], ["Ta", -11.49, -4.94, 5.01], ["Ta", -8.17, -4.97, 4.96], ["Ta", -6.52, -3.33, 3.31], ["Ta", -4.91, -1.65, 1.64], ["Ta", -3.29, -6.56, -13.1]]}, "run_times": ["relaxations with the learned potential PET-MAD, and not DFT, 4 runs (200 atoms): 27 to 104 s each on 4 vCPUs (AMD EPYC).", "PBEsol relaxation, in VASP, 8 runs (200 atoms): 259 to 3,754 s each on 32 vCPUs (AMD EPYC, Intel Xeon).", "r²SCAN single point with optical matrix elements, in VASP, 6 runs (200 atoms): 2,501 to 4,883 s each on 32 vCPUs (AMD EPYC, Intel Xeon).", "PBEsol single point with optical matrix elements, in VASP, 6 runs (200 atoms): 925 to 3,402 s each on 32 vCPUs (AMD EPYC, Intel Xeon).", "LDA single point with optical matrix elements, in VASP, 6 runs (200 atoms): 1,363 to 2,749 s each on 32 vCPUs (AMD EPYC, Intel Xeon)."]}